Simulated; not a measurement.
{"formula": "CsMgZnF6", "space_group": "Imma", "property": "magnetic ordering temperature, exchange couplings and magnons", "method": {"name": "r²SCAN linear response, with a classical Monte Carlo", "program": "The DFT code and UppASD 6.0.2"}, "notes": ["These values belong to the calculated collinear order, which may well not be the real one, and another order would have others.", "The spins are turned slightly, with all the electrons free to relax, and the energy is mapped on E = −Σ J e·e over pairs of unit vectors, so a positive J favours parallel spins.", "The Curie–Weiss temperature is much rougher than an ordering temperature, and can have the wrong sign where couplings compete.", "A coupling's neighbours are the number of such pairs that an atom of its first site has, on average.", "An element's sites are numbered as they come in the structure.", "The remaining notes are on the crystal's structure and ground state.", "Without a U, r²SCAN can turn an insulating oxide or halide with moments into a metal.", "r²SCAN can give a metal moments that are too large, or that the real one lacks, and can choose the wrong order."], "caution": "Some of these results are doubtful; see the notes after them.", "values": {"curie_temperature_K": 134, "mean_field_temperature_K": 202, "curie_weiss_temperature_K": 202, "model_keeps_the_order": true, "magnon_bandwidth_meV": 205, "spin_wave_stiffness_meV_Å2": 397, "exchange_stiffness_pJ_per_m": 1.2, "mean_spins_with_what_they_induce_μB": {"Zn": 1.0}, "chief_couplings": [{"pair": "Zn–Zn", "distance_Å": 3.71, "neighbours": 2, "J_meV": 15.4}, {"pair": "Zn–Zn", "distance_Å": 6.24, "neighbours": 4, "J_meV": 4.6}, {"pair": "Zn–Zn", "distance_Å": 7.25, "neighbours": 4, "J_meV": -0.48}, {"pair": "Zn–Zn", "distance_Å": 7.25, "neighbours": 4, "J_meV": -0.3}, {"pair": "Zn–Zn", "distance_Å": 7.42, "neighbours": 2, "J_meV": 2.0}, {"pair": "Zn–Zn", "distance_Å": 8.08, "neighbours": 4, "J_meV": 0.6}]}, "structure": {"cell": {"a": 7.179, "b": 7.417, "c": 10.196}, "sites": [["Cs", "4e", 0, 0.25, 0.6221], ["Mg", "4c", 0.25, 0.25, 0.25], ["Zn", "4a", 0, 0, 0], ["F", "4e", 0, 0.25, 0.3213], ["F", "4e", 0, 0.25, 0.9362], ["F", "16j", 0.1906, 0.0513, 0.125]], "relaxed_in": "r²SCAN", "starting_structure": "a calculated one from the Alexandria database"}, "ground_state": {"method": "r²SCAN", "program": "dft", "energy_above_hull_meV_per_atom": 13, "magnetic_order": "ferromagnetic"}, "notes_on_the_results": {"notes": ["No d or f shell in it has a moment of over 0.25 μB, so the model takes the atoms with the largest moments for its spins. Such moments needn't act as rigid spins, so its temperatures may be far off.", "An oxide or a halide without a gap is often a false metal, whose couplings can be far from the real crystal's.", "In this calculation it is a metal. The moments on F2 (0.13 μB) and F3 (0.13 μB) count as induced, and not as spins. Induced moments are by Hirshfeld's partitioning.", "All of one atom's couplings add up to: Zn +52.1 meV. The model fades them out between 12 and 24 Å, and each sum is of the faded ones, though the chief couplings are given whole.", "In the model this order is stable against every small turn, so no spiral, canting or other order lies lower.", "Moments this small change their size as they turn, which the model leaves out, so the temperatures may be wrong by a factor of two or more.", "The magnons are from linear spin-wave theory without anisotropy. Their stiffness is the geometric mean of three principal values that run from 330 to 570 meV Å². The higher magnons would be broadened by the electrons' spin flips. The model holds these small moments at a fixed size, so its magnons may be far off.", "The response is on a k-mesh of 343 points, with a smearing of 0.1 eV.", "A metal's distant couplings converge slowly. In our test on 142 metals of up to 16 atoms, by the force theorem, a k-mesh 1.5 times as fine, with the couplings faded out by 36 Å, changed the mean-field temperature by a median 1%. It changed those stiffnesses and magnon speeds that we would give as values by a median 3%, and one in ten by over 14%, and it reversed the order's stability against small turns in 9 of the metals."]}, "run_times": {"this_property": ["r²SCAN single point (18 atoms, 72 k-points, spin-polarised, light settings): 21 s on 4 vCPUs (Intel Xeon).", "r²SCAN single point with exchange couplings (18 atoms, 7×7×7 k-mesh, spin-polarised): 5.8 min on 8 vCPUs (Intel Xeon).", "UppASD, classical Heisenberg Monte Carlo temperature scan with the model's ground state and spin waves (2 spins and 426 couplings per cell, supercells of some thousands of spins): 2.0 min on 2 vCPUs (AMD EPYC).", "Together these used 52 vCPU-minutes."]}}